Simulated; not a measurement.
{"film": "amorphous In–Zn oxide (In:Zn = 1:1)", "defect": "one H in an oxygen vacancy", "method": "Plane-wave PAW DFT in VASP 6.6.1, with the potentials In_d, Ga_d_GW, Zn, O and H, at 450 eV, in a periodic amorphous cell of about 72 metal atoms, made self-consistent at the one k-point (¼, ¼, ¼). Each run begins with a rough one in PBEsol, which in a charged cell gives a BRMIX warning, as it starts from neutral atoms. Every run is a single point at a structure that r²SCAN relaxed in our DFT code, in a cell that a learned potential had quenched. A defect's structure is a minimum from a search about one site. It needn't be the lowest there, nor its charge the stable one. The cell has one defect for about 100 O, and a uniform background cancels any charge. Its O are matched to the perfect film's by the least movement, which also names any vacant site, and a distance from the defect is from the nearest of that site and its H. r²SCAN and LAK are meta-GGAs, and HSE06 is a screened hybrid. A shift is a core electron's binding energy, as XPS sees it, less its element's mean in the perfect cell. An initial-state shift has no hole, and is that of the depth of r²SCAN's 1s level, for the metals too. A shift with the hole comes from the cost in total energy of taking an electron from one atom's O 1s, In 3d, Ga 2p or Zn 2p shell and out of the cell, while the valence electrons relax, without spin, and the atoms and the other core electrons are held. That cost less the 1s level's depth is set against its mean over eight O, or two atoms of that metal, drawn at random from the perfect cell, and the difference is added to the initial-state shift. A defect's cell is aligned with the perfect one on the levels of the half of the atoms that lie furthest from the defect. The atoms described are any hydroxyl's O, the nearest metal to any H on metal and, where electrons are trapped, the nearby metal or pair of metals whose spheres gain most s electrons in r²SCAN. Beside an H, those must also match the metals that hold the electrons in our DFT code. If that leaves no O or no metal, the most changed one is added, which is that within 4 Å whose 1s level the defect moves most, up or down. In, Ga and Zn count as bonded to O within 2.65, 2.35 and 2.5 Å, and to H within 2.45, 2.2 and 2.25, and H to O within 1.3.", "film's_making": "The film is modelled by 7 cubic, periodic and stoichiometric cells of 162 atoms, with no surface and no hydrogen of their own. A learned potential cooled each from a melt, at 10 K/ps from 1,900 to 700 K, at no pressure. 5 more of this film's cells were dropped for beginning to crystallise. r²SCAN relaxed the cells to zero pressure, though a cube keeps a shear stress of about 1 GPa, and aged them: it put a vacancy (neutral, and +2) or a proton at each O, or a hydride beside each metal atom, relaxed, undid that and relaxed again, and kept any form that was over 0.04 eV lower with no O–O or metal–metal bond. A wider search can still find lower ones. A sputtered or ALD film isn't made so, and its structure may differ.", "known_errors": "An initial-state shift can have the wrong sign beside a defect: in our first 450 or so defects, r²SCAN's hole added 0.4 to 1.0 eV at a hydroxyl, and took 0.3 to 1.0 eV from a metal with trapped electrons, 0.2 ± 0.1 from a hydride's metal and 0.1 ± 0.2 from an O beside a vacancy. Beside a charged defect that was alone, with no free carriers, the shifts would be roughly 0.2 eV higher for each positive charge and lower for each negative one, which can be 100% of them, and that isn't added. The few drawn atoms leave the zero of the shifts with a hole unsure by about 0.04 eV, or 8% of a shift of 0.5 eV. In five defects' cells, a cutoff of 600 eV or four k-points moved r²SCAN's shifts by at most 0.01 eV, or 2% of their mean size. Between gases, such shifts were within about 5% of those of PySCF with all electrons, though each metal had only two or three gases. No larger cell was tried, and no second code has repeated a film.", "lab_check": "Against hydroxyls' measured O 1s shifts in eight crystalline hydroxides and oxyhydroxides, r²SCAN's were 14% (0.16 eV) off on average, mostly too small, which passes our bar of 25%. LAK's and HSE06's were 12% off. In amorphous InGaZnO₄, ZnGa₂O₄ and ZnAl₂O₄, seven separations of O 1s from a metal's line, less the same in that metal's own oxide, were 92% (0.23 eV) off in r²SCAN, which misses that bar, though the sources themselves scatter by 0.1 to 0.3 eV. The shifts of metal–metal bonds in GaSe and InSe had the right sign and were 33% too small, but are too few for a test. No shift at a vacancy or a hydride was checked.", "series": "XPS shifts: single H atoms in oxygen vacancies in amorphous In–Zn oxide (In:Zn = 1:1)", "cell": {"name": "cell 1, site 97", "atoms_with_no_defect": "In36 Zn36 O90", "side_Å": 12.82, "film's_density_g/cm³": 6.32}, "charge": "−1", "hydrogen_is": "H on metal", "metals_about_the_vacant_site_in_the_perfect_film": "In2Zn", "atoms_within_4_Å_of_the_defect_or_described_below,_by_their_numbers_in_this_cell,_xyz_in_Å": "the vacant site: 0.62 -0.29 -2.04; H 161: 0.00 0.00 0.00; In 21: 0.81 -1.80 -1.66; Zn 57: -1.04 0.78 -0.92; Zn 37: 0.75 1.10 1.19; In 34: 1.86 1.03 -2.20; O 90: 0.24 -2.55 0.31; O 82: 0.41 -0.07 2.60; O 151: 2.27 1.37 -0.10; O 79: -1.56 2.01 0.83; In 20: -0.79 -1.63 2.04; O 140: -1.35 -2.19 -2.14; O 92: -2.46 -0.77 1.01; O 102: -0.20 2.35 -1.76; O 78: 1.64 1.42 -4.25; O 158: -1.22 0.78 -4.21; O 160: -2.73 0.16 -1.62; O 117: 3.80 -0.07 -1.90; In 16: 0.42 -0.04 -5.22; Zn 43: -2.66 -1.71 -0.69; In 28: -2.30 -0.89 -3.56; O 81: 1.00 -3.52 -3.06; Zn 51: -0.66 2.54 -3.62; O 124: 1.12 2.93 1.83; Zn 38: 3.89 -1.96 -1.74; In 24: -3.50 1.11 0.70; O 145: 2.02 -1.29 -5.43; O 72: 2.77 -3.28 -0.79; In 25: -1.22 3.71 -0.35", "about_this_form": ["This form is a minimum in r²SCAN, but not in HSE06. Relaxing it in HSE06 in our DFT code led to another structure, with a move of 0.7 Å and a formation energy about 0.1 eV lower. All values here, HSE06's included, are at r²SCAN's structure.", "A wider search in r²SCAN has since found a lower form at this site and charge.", "In r²SCAN this form's highest filled level lies over the conduction edge or within 0.3 eV of it, so in a larger cell the band may take its electrons.", "Its H is bonded as at charge +1, and metals nearby trap the two further electrons. Except in Ga-rich films with no In, such forms nearly always lie over their site's form at +1 in HSE06, even with the Fermi level at the conduction edge."], "atoms": [{"line": "O 1s of atom 102", "is": "the most changed O within 4 Å", "neighbours_(and_how_many_O_each_metal_has)": "Zn at 1.93 Å (4 O), Zn at 1.97 Å (3 O), In at 2.21 Å (5 O), In at 2.49 Å (5 O)", "from_the_defect_Å": 2.77, "in_the_perfect_film": "Zn at 1.87 Å (4 O), Zn at 2.00 Å (4 O), In at 2.23 Å (5 O), In at 2.40 Å (6 O)", "moved_from_there_Å": 0.31, "initial-state_shift_in_r²SCAN_eV": 0.21, "of_which_the_change_from_the_perfect_film_eV": 0.36, "shift_with_the_hole_eV": {"r²SCAN": 0.07, "LAK": 0.06, "HSE06": 0.05}}, {"line": "Zn 2p of atom 57", "is": "the nearest metal to an H on metal", "neighbours": "O at 1.93, 1.97 and 2.20 Å; H at 1.59 Å; nearest metal Zn at 2.78 Å", "from_the_defect_Å": 1.59, "in_the_perfect_film": "O at 1.95, 1.96, 2.00 and 2.04 Å; nearest metal Zn at 3.03 Å", "moved_from_there_Å": 0.56, "initial-state_shift_in_r²SCAN_eV": 0.86, "of_which_the_change_from_the_perfect_film_eV": 0.76, "shift_with_the_hole_eV": {"r²SCAN": 0.35, "LAK": 0.33, "HSE06": 0.3}}, {"line": "In 3d of atom 21", "is": "a metal with a share of the trapped electrons", "neighbours": "O at 2.18, 2.23, 2.25 and 2.60 Å; nearest metal In at 3.07 Å", "from_the_defect_Å": 1.58, "in_the_perfect_film": "O at 2.05, 2.09, 2.15, 2.19 and 2.28 Å; nearest metal Zn at 2.96 Å", "moved_from_there_Å": 0.48, "s_electrons_gained_in_r²SCAN": 0.17, "initial-state_shift_in_r²SCAN_eV": 0.32, "of_which_the_change_from_the_perfect_film_eV": 0.3, "shift_with_the_hole_eV": {"r²SCAN": -0.26, "LAK": -0.25, "HSE06": -0.29}}, {"line": "In 3d of atom 34", "is": "a metal with a share of the trapped electrons", "neighbours": "O at 2.10, 2.17, 2.24, 2.37 and 2.49 Å; nearest metal In at 3.07 Å", "from_the_defect_Å": 1.82, "in_the_perfect_film": "O at 2.11, 2.13, 2.18, 2.20, 2.25 and 2.40 Å; nearest metal Zn at 3.03 Å", "moved_from_there_Å": 0.31, "s_electrons_gained_in_r²SCAN": 0.06, "initial-state_shift_in_r²SCAN_eV": 0.42, "of_which_the_change_from_the_perfect_film_eV": 0.41, "shift_with_the_hole_eV": {"r²SCAN": -0.01, "LAK": -0.03, "HSE06": -0.03}}], "other_atoms_within_4_Å": {"columns": "the atom (and its neighbours), its distance from the defect in Å, its initial-state shift in r²SCAN, and the change in that from the perfect film, in eV", "rows": ["Zn 37 (3 O and 1 H, was 4 O) 1.78 0.01 0.15", "O 90 (In3Zn) 2.58 -0.03 -0.03", "O 82 (InZn2) 2.63 -0.57 -0.22", "O 151 (In2Zn2) 2.65 0.07 -0.10", "O 79 (In3Zn, was In2Zn2) 2.68 0.16 0.01", "In 20 (6 O) 2.73 -0.49 0.14", "O 140 (In2Zn2) 2.74 0.08 0.14", "O 92 (In2Zn2) 2.77 -0.32 0.13", "O 78 (In3, was In3Zn) 2.98 -0.15 -0.27", "O 158 (In2Zn, was In3Zn) 3.03 -0.31 -0.29", "O 160 (In2Zn3) 3.18 0.07 0.03", "O 117 (In2Zn2) 3.19 0.12 -0.12", "In 16 (5 O) 3.20 0.02 -0.27", "Zn 43 (4 O) 3.23 0.06 0.16", "In 28 (6 O) 3.35 -0.08 -0.22", "O 81 (In3Zn) 3.41 -0.06 -0.02", "Zn 51 (4 O) 3.48 -0.03 -0.20", "O 124 (In2Zn, was In3Zn) 3.63 -0.27 -0.13", "Zn 38 (4 O) 3.69 0.07 0.11", "In 24 (6 O) 3.73 -0.01 0.28", "O 145 (In3) 3.80 -0.33 -0.14", "O 72 (In4Zn, was In3Zn) 3.89 -0.31 0.05", "In 25 (5 O) 3.92 -0.20 0.04"]}, "initial-state_shifts_in_r²SCAN_of_the_cell's_89_O": {"mean_change_from_the_perfect_film_of_the_15_within_4_Å_eV": -0.04, "greatest_eV": {"here": 0.54, "at_the_same_sites_in_the_perfect_film": 0.59}, "number_over_+0.8_eV": {"here": 0, "at_the_same_sites_in_the_perfect_film": 0}}, "rough_addition_to_the_shifts_beside_the_defect_if_it_were_alone,_with_no_background_or_free_carriers,_as_a_point_charge_in_the_film's_calculated_static_permittivity_eV": -0.18, "mean_seconds_for_one_hole_on_16_vCPUs,_with_the_last_two_starting_from_r²SCAN's_orbitals": {"the start in PBEsol": 421, "r²SCAN": 566, "LAK": 572, "HSE06": 2690}, "run_times": ["r²SCAN ground state, with core levels and field gradients, in VASP, 2 runs (162 atoms): 546 to 774 s each on 16 vCPUs (Intel Xeon).", "single points with a core hole in r²SCAN, then LAK, then HSE06, in VASP, 4 runs (162 atoms): 3,463 to 5,182 s each on 16 vCPUs (AMD EPYC).", "LAK ground state, with core levels and field gradients, in VASP (162 atoms): 898 s on 16 vCPUs (Intel Xeon).", "HSE06 ground state, with core levels and field gradients, in VASP (162 atoms): 2,858 s on 16 vCPUs (AMD EPYC)."]}